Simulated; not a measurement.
{"title": "Later ligand exchange, on hydroxylated monoclinic HfO₂(001), with 7.6 bridging OH per nm²: first BCl₃ binds at O–H and loses Cl as HCl; and in this step the grafted group loses Cl as HCl to another O–H", "sort": "later ligand exchange", "process": "Steps of this sort occur in a precursor's half-cycle of atomic layer deposition. These molecules and this surface are one of many combinations that were calculated for comparison, and need not be a working process.", "equation": "O–H* + O–BCl₂* → (O)₂BCl* + HCl", "notation": "A star marks what is bound to the surface. The atoms before a grafted atom count the surface's hydrogens that its ligands have taken, and it may be bonded to more.", "surface": "hydroxylated monoclinic HfO₂(001), with 7.6 bridging OH per nm², carrying the product of O–H* + BCl₃ → O–BCl₂* + HCl. Its B atom is bonded to two O of the face's own", "molecules": ["BCl₃, boron trichloride", "HCl, hydrogen chloride"], "series": [{"series": "on several surfaces: first BCl₃ binds at X–H and loses Cl as HCl; and in this step the grafted group loses Cl as HCl to another X–H", "what_changes": "the surface", "here": "hydroxylated monoclinic HfO₂(001), with 7.6 bridging OH per nm²"}, {"series": "on hydroxylated monoclinic HfO₂(001), with 7.6 bridging OH per nm²: first MCl₃ binds at O–H and loses Cl as HCl; and in this step the grafted group loses Cl as HCl to another O–H", "what_changes": "the central atom M", "here": "B"}, {"series": "on hydroxylated monoclinic HfO₂(001), with 7.6 bridging OH per nm²: BCl₃ loses one Cl after another, the first as it arrives from the gas", "what_changes": "the number of ligands already lost", "here": 1}], "method": {"slab": "The slab was cut from the bulk crystal, with 4 trilayers, of which the lowest is held. Water was split on it, at places that were sought with the learned potential PET-MAD and ranked in r²SCAN+rVV10. Its back has the same ending, which is held too. The cell has r²SCAN+rVV10's own lattice constants. For this record DFT relaxed all but the 36 held atoms of the slab's 122 (Hf₃₂BH₁₅O₇₂Cl₂), in a periodic cell of 10.18 by 10.37 Å at 90° (1.06 nm²) that is 25 Å high. Any DFT that went into making the slab beforehand, as for its lattice constants, was done in our DFT code, another plane-wave PAW code.", "dft": "Plane-wave PAW DFT in VASP 6.6.1, with a cutoff of 500 eV, the Γ point alone, Gaussian smearing of 0.01 eV and a dipole correction. Each gas is one molecule in a box, at the same cutoff. The PAW datasets are VASP's B_GW, Cl_h, H_GW, Hf_sv_GW and O_GW_new, whose projectors are applied in real space on slabs. Structures were converged on r²SCAN+rVV10's own forces, to 0.03 eV/Å unless a doubt says otherwise, by our optimiser, in which a learned potential only chooses the next point. Each energy is then a single point from a fresh start, with its total moment held at a whole number. Where a closed shell on a slab had orbitals that polarise easily, or a narrow gap, a start with opposed moments was tried too, and a triplet if that won, if the gap was narrow or, in r²SCAN+rVV10, if one atom had filled and empty levels close together. A molecule with a small gap was tried at other total moments. Other methods began from r²SCAN+rVV10's moments, and on a slab kept an open shell's total. The lowest state is given, and that search can miss a lower one. The values in HSE06-D3(BJ), rev-vdW-DF2 and RPBE are such single points on r²SCAN+rVV10's structures, and not those methods' own minima or saddles. RPBE has no dispersion term, so can put a state that dispersion binds, as it does a large adsorbed molecule, far too high. Short launches in RPBE start each run, seed its spins, and print the charges of r²SCAN+rVV10's orbitals, which they then hold still. Their energies and forces, of which VASP can warn, aren't used.", "search": "Paths were searched with the potential PET-MAD (PET-MAD-S 1.6, learned from r²SCAN without spin), with D3(BJ) added. From 26 choices of reacting atoms it relaxed 193 poses with the bonds half made, tried to climb from 36 of them to saddles, and drove the bonds from 20 other starts, and found 10 paths, repeats included. The choices were of these sorts: at an OH bonded to two Hf, with that group's own hydrogen; at an OH bonded to two Hf, with the proton of a neighbour, an OH bonded to two Hf; at an O atom bonded to three Hf, with the proton of a neighbour, an OH bonded to two Hf; at an O atom bonded to two Hf, with the proton of a neighbour, an OH bonded to two Hf; with the proton of an OH bonded to two Hf, the B keeping the bonds that it has. A second learned potential made 172 further searches for saddles. 5 of the lowest paths were then tried in DFT. The record gives one that runs downhill from the gas if there is one, and otherwise the lowest, preferring those without side reactions. Each saddle has a negative curvature in DFT, and was followed down on both sides. A lower path, or another reaction altogether, may exist.", "zero_point_terms": "They are harmonic, from the vibrations of 10 atoms at and around the reacting bonds, with all the others held. Each is for r²SCAN+rVV10's own states, and needn't suit a method whose value is between others. DFT's are from central differences of 0.03 Å, which soften the turning of an X–H, so that a free H₂'s or HF's reads up to about 200i cm⁻¹. "}, "known_errors": ["This sort of step missed our check against measurements. Against 4 measured apparent activation energies, of silanes with silica's OH and of water with Al–CH₃, with zero-point terms added, r²SCAN+rVV10 was off by 0.27 eV on average (31% of their mean size), and too low in 2. On the same structures the error was 0.26 eV (30%) in HSE06-D3(BJ), 0.28 eV (33%) in rev-vdW-DF2, 0.48 eV (56%) in RPBE. Of 5 differences over 0.3 eV between those cases, r²SCAN+rVV10 had the right sign in 3, and was off by 0.45 eV (55%) on average. One reference was measured in supercritical CO₂, and one is our slope through two measured rates. No barrier of a metal precursor, or on a nitride, was checked. As a rough test of energies, one molecule's ligand exchanges in r²SCAN+rVV10 released this share of a whole cycle's measured heat, which includes the film's condensation: 72% for Al₂O₃. These checks, and any counts of repeated searches, are from calculations in our DFT code, another code. On our DFT code's structures for 81 cases, VASP's barriers and energies differed from that code's by a mean 0.016 eV in r²SCAN+rVV10 (1.4% of their mean size), by 0.009 eV or less in HSE06-D3(BJ) and RPBE (under 1%), and by 0.031 eV in rev-vdW-DF2 (3%). In the 38 quickest of 64 cases that were repeated whole, r²SCAN+rVV10's values differed by a median 0.013 eV (1%). But three of those searches ended with another path or site, and had values up to fourfold, or 1.5 eV, apart.", "In 97 random steps of this kind, searched with one potential, a second search with twice the tries found a path more than 0.1 eV lower, or one with no barrier, in 16, where barriers averaged 0.9 eV. Three slower ones hadn't ended, and neither search can find a mechanism that wasn't among its routes.", "In our DFT code, a finer k-mesh moved barriers and reaction energies by under 0.01 eV on average (under 1%), and by 0.17 eV at most.", "Energies are electronic ones, extrapolated to no smearing, with no zero-point, thermal or entropy terms and no spin–orbit coupling. They hold for this slab and coverage, and the slab's size wasn't varied for this case."], "doubts": ["Some of these results are doubtful; see the notes after them."], "reacting_bonds": {"site_and_mechanism": "with the proton of an OH bonded to two Hf, the B keeping the bonds that it has", "bonds_to_form": ["H111–Cl121"], "bonds_to_break": ["O102–H111"], "bonds_free_to_break_or_stay": ["B120–Cl121"]}, "outcome": "One saddle was found on the path. After that the atoms had to be dragged into the product's bonding, and fell out of it when they were let go, so the path's end is no minimum. The path's end lies 0.60 eV above the saddle, so the whole step needs more than its barrier. The path's largest rise is from intermediate 1 to the products apart.", "values": [{"quantity": "barrier, for a part of the step", "definition": "The energy of the saddle less that of the surface before the step.", "eV": {"r²SCAN+rVV10": 0.41, "HSE06-D3(BJ)": 0.4, "rev-vdW-DF2": 0.41, "RPBE": 0.41}, "agreement": "The slab's 3 methods with dispersion span 0.01 eV, or 2% of r²SCAN+rVV10's value.", "zero_point_term_to_add_eV": {"r²SCAN+rVV10": -0.01}}, {"quantity": "largest rise", "definition": "Each method's own largest rise from one state to a later one, between the reactants and the products, among the states that it calculated. In r²SCAN+rVV10 it's from intermediate 1 to the products apart.", "eV": {"r²SCAN+rVV10": 1.76, "HSE06-D3(BJ)": 1.75, "rev-vdW-DF2": 1.56, "RPBE": 0.82}, "agreement": "The slab's 3 methods with dispersion span 0.20 eV, or 11% of r²SCAN+rVV10's value.", "zero_point_term_to_add_eV": {"r²SCAN+rVV10": -0.15}}, {"quantity": "reaction energy"}, {"quantity": "reaction energy to the lowest product found"}], "notes": ["Where two minima follow each other on the path, the saddle between them wasn't located. They can differ in conformation or in bonding.", "No rate is given, since the barrier or the vibrations that were calculated don't support one.", "HSE06-D3(BJ)'s exact exchange is on VASP's coarser grid (PRECFOCK = Fast). "], "states": {"about": "All of these are r²SCAN+rVV10's, unless a key names another method. An atom's number is its place in the cell, and a bonded neighbour is any atom within about 1.3 times the sum of the covalent radii, which at a saddle can be a mere contact. Energies count from the surface before the step, with any arriving gas far away. An imaginary wavenumber is from DFT's curvature along a direction that the optimiser's model gave, so its size is roughly a lower limit. Stiff vibrations are the harmonic ones above 1300 cm⁻¹, of the atoms around the reacting bonds alone. A slab's gap and edges are those of the whole thin slab at its k-points, surface states and underside included, so they aren't the material's own. Where a molecule has no bound empty level, its LUMO is a state of its box. The dipole is the whole cell's, and is positive where its positive end is on top. Bader's charges are from VASP's smooth valence density, in basins that critic2 found, and in tests lay up to 0.23 e from those of our DFT code (about 6% of Si's, and 10% of H's). ", "in_order": [{"state": "the surface before the step", "is": "a minimum", "energy_eV": 0.0, "lengths_Å": {"H111–Cl121": 3.49, "O102–H111": 0.98, "B120–Cl121": 1.83}, "stiff_vibrations_per_cm": [3400], "bonded_neighbours_Å": {"O102": "H111 0.98, Hf94 2.13, Hf97 2.15", "H111": "O102 0.98", "B120": "O114 1.42, O106 1.47, Cl121 1.83, Cl122 2.01", "Cl121": "B120 1.83"}, "bader_charges_e": {"O102": -1.35, "H111": 0.67, "B120": 2.23, "Cl121": -0.74}, "gap_eV": {"r²SCAN+rVV10": 4.4, "HSE06-D3(BJ)": 5.45}, "band_edges_from_the_vacuum_eV": {"r²SCAN+rVV10": {"highest_filled": -7.47, "lowest_empty": -3.07}, "HSE06-D3(BJ)": {"highest_filled": -8.14, "lowest_empty": -2.69}}, "dipole_e_Å": -0.44}, {"state": "the path's start", "is": "a minimum", "energy_eV": 0.0, "lengths_Å": {"H111–Cl121": 3.49, "O102–H111": 0.98, "B120–Cl121": 1.83}}, {"state": "the saddle", "is": "a saddle", "energy_eV": 0.41, "lengths_Å": {"H111–Cl121": 3.12, "O102–H111": 0.98, "B120–Cl121": 2.15}, "angles_deg": {"O102–H111–Cl121": 78, "B120–Cl121–H111": 72}, "stiff_vibrations_per_cm": [3425], "bonded_neighbours_Å": {"O102": "H111 0.98, Hf94 2.11, Hf97 2.12", "H111": "O102 0.98", "B120": "O114 1.40, O106 1.45, Cl122 1.80, Cl121 2.15, Hf94 2.57", "Cl121": "B120 2.15, Hf94 3.00"}, "bader_charges_e": {"O102": -1.35, "H111": 0.67, "B120": 2.23, "Cl121": -0.69}, "gap_eV": {"r²SCAN+rVV10": 4.29, "HSE06-D3(BJ)": 5.32}, "dipole_e_Å": -0.52, "other_bonds_since_the_reactants": "Hf94–Cl121 formed, and Hf99–Cl122 parted"}, {"state": "intermediate 1", "is": "a minimum", "energy_eV": -0.46, "lengths_Å": {"H111–Cl121": 4.49, "O102–H111": 0.99, "B120–Cl121": 4.02}, "stiff_vibrations_per_cm": [1334, 3317], "bonded_neighbours_Å": {"O102": "H111 0.99, Hf94 2.11, Hf97 2.16", "H111": "O102 0.99", "B120": "O114 1.34, O106 1.38, Cl122 1.76", "Cl121": "Hf100 2.54"}, "bader_charges_e": {"O102": -1.34, "H111": 0.66, "B120": 2.29, "Cl121": -0.72}, "gap_eV": {"r²SCAN+rVV10": 4.2, "HSE06-D3(BJ)": 5.22}, "dipole_e_Å": -0.31, "other_bonds_since_the_reactants": "Hf100–Cl121 formed, and Hf99–Cl122 parted"}, {"state": "the path's end", "is": "no minimum, but the point to which the atoms were dragged", "energy_eV": 1.02, "lengths_Å": {"H111–Cl121": 1.28, "O102–H111": 2.86, "B120–Cl121": 4.05}, "other_bonds_since_the_reactants": "Hf99–Cl122 parted"}, {"state": "the surface after the step", "is": "a minimum", "stiff_vibrations_per_cm": [1369], "bonded_neighbours_Å": {"O102": "Hf94 1.92, Hf97 2.02", "B120": "O114 1.33, O106 1.38, Cl122 1.78"}, "bader_charges_e": {"O102": -1.24, "B120": 2.29}, "gap_eV": {"r²SCAN+rVV10": 4.69, "HSE06-D3(BJ)": 5.83}, "band_edges_from_the_vacuum_eV": {"r²SCAN+rVV10": {"highest_filled": -7.13, "lowest_empty": -2.44}, "HSE06-D3(BJ)": {"highest_filled": -7.9, "lowest_empty": -2.07}}, "dipole_e_Å": -0.09, "other_bonds_since_the_reactants": "Hf99–Cl122 parted"}, {"state": "the leaving gas", "is": "a molecule of HCl", "lengths_Å": {"H111–Cl121": 1.28}, "stiff_vibrations_per_cm": [2973], "bonded_neighbours_Å": {"H111": "Cl121 1.28", "Cl121": "H111 1.28"}, "bader_charges_e": {"H111": 0.29, "Cl121": -0.29}, "homo_lumo_gap_eV": {"r²SCAN+rVV10": 7.8, "HSE06-D3(BJ)": 8.31}}]}, "structures": {"about": "Positions in Å of the reacting groups and the atoms that hold them, with the vacuum along +z. The slab is periodic in its plane, so two bonded atoms may be printed a cell apart. The minima and saddles are r²SCAN+rVV10's.", "the path's start": "Hf94 1.60 8.02 15.38; Hf97 -1.35 10.58 15.77; O102 0.49 9.61 16.28; O106 2.29 6.62 16.80; H111 1.11 10.20 16.76; O114 2.97 8.82 16.88; B120 2.86 7.65 17.68; Cl121 1.91 7.87 19.23; Cl122 4.61 6.79 18.14", "the saddle": "Hf94 1.58 8.00 15.46; Hf97 -1.36 10.61 15.75; O102 0.54 9.74 16.08; O106 2.69 6.67 16.76; H111 1.11 10.27 16.67; O114 2.88 8.96 16.98; B120 2.82 7.76 17.70; Cl121 0.77 7.65 18.33; Cl122 3.95 7.49 19.07", "the surface after the step": "Hf94 1.48 8.16 15.46; Hf97 -1.28 10.54 15.79; O102 0.41 9.54 16.24; O106 2.55 6.77 16.83; O114 3.00 9.02 17.05; B120 3.28 7.78 17.42; Cl122 4.57 7.30 18.56"}, "notes_on_the_results": {"doubts": ["Another proposed path, which might be lower, came to nothing in DFT. It reacted in another way first.", "This path's product lies 0.6 eV above the lowest that was found in r²SCAN+rVV10, so the rise to it is this path's alone, and the step's may be far lower."]}, "run_times": ["search for the lowest product with the learned potential PET-MAD and D3(BJ), 2 runs (122 to 124 atoms): 428 to 647 s each on 16 vCPUs (AMD EPYC).", "first guesses at the step's saddles with the learned potential PET-MAD and D3(BJ), 2 runs (122 to 124 atoms): 557 to 769 s each on 16 vCPUs (AMD EPYC).", "relaxations with a learned potential, and not DFT, 2 runs (120 to 122 atoms): 14 to 36 s each on one shared H100.", "checks of the proposed structures with the learned potential PET-MAD and D3(BJ), 3 runs (122 to 124 atoms): 44 to 92 s each on 8 vCPUs (AMD EPYC, Intel Xeon).", "r²SCAN+rVV10 relaxation in VASP, with the learned potential PET-MAD choosing the steps, 11 runs (120 to 122 atoms): 337 to 766 s each on 32 vCPUs (AMD EPYC, Intel Xeon).", "r²SCAN+rVV10 single point in VASP, after a rough start in RPBE, 15 runs (120 to 122 atoms): 276 to 640 s each on 32 vCPUs (AMD EPYC, Intel Xeon).", "r²SCAN+rVV10 relaxation of a molecule in VASP, with the learned potential PET-MAD choosing the steps, 2 runs (2 to 4 atoms): 58 to 182 s each on 8 vCPUs (AMD EPYC).", "r²SCAN+rVV10 single point of a molecule in VASP, after a rough start in RPBE, 2 runs (2 to 4 atoms): 108 to 118 s each on 8 vCPUs (AMD EPYC).", "relaxations with the learned potential PET-MAD and D3(BJ), 2 runs (120 to 122 atoms): 44 to 69 s each on 16 vCPUs (AMD EPYC, Intel Xeon).", "search for the step's paths with the learned potential PET-MAD and D3(BJ) (122 atoms): 5,110 s on 16 vCPUs (AMD EPYC).", "searches for saddles and their ends with a learned potential, and not DFT, 3 runs (122 atoms): 51 to 507 s each on one shared H100.", "turning groups about their bonds, with no energies: 4 s on 4 vCPUs (Intel Xeon).", "r²SCAN+rVV10 search for saddles and their ends in VASP, with the learned potential PET-MAD choosing the steps (122 atoms): 35,678 s on 32 vCPUs (Intel Xeon).", "rev-vdW-DF2 single point in VASP, after a rough start in RPBE, 5 runs (120 to 122 atoms): 276 to 366 s each on 16 vCPUs (AMD EPYC, Intel Xeon).", "RPBE single point in VASP, after a rough start in RPBE, 5 runs (120 to 122 atoms): 165 to 264 s each on 16 vCPUs (AMD EPYC, Intel Xeon).", "HSE06-D3(BJ) single point in VASP, after a rough start in RPBE, 5 runs (120 to 122 atoms): 528 to 2,053 s each on 32 vCPUs (AMD EPYC, Intel Xeon).", "rev-vdW-DF2 single point of a molecule in VASP, after a rough start in RPBE (2 atoms): 56 s on 8 vCPUs (Intel Xeon).", "RPBE single point of a molecule in VASP, after a rough start in RPBE (2 atoms): 23 s on 8 vCPUs (Intel Xeon).", "HSE06-D3(BJ) single point of a molecule in VASP, after a rough start in RPBE (2 atoms): 29 s on 8 vCPUs (AMD EPYC).", "r²SCAN+rVV10 force constants by finite differences in VASP, 4 runs (120 to 122 atoms): 4,867 to 7,933 s each on 32 vCPUs (AMD EPYC).", "r²SCAN+rVV10 force constants by finite differences in VASP (2 atoms): 487 s on 8 vCPUs (Intel Xeon)."]}